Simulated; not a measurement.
{"formula": "La8As3SeS4", "space_group": "R-3m", "property": "plasma frequency and Fermi velocity", "method": {"name": "r²SCAN+rVV10", "program": "The DFT code and BoltzTraP2 26.3.1", "known_error": "In our tests on 28 metals, its plasma frequencies missed the measured ones by 13% in the median and were mostly too high, most of all in the magnets Fe and FeSn, at 1.7 and 2.6 times the measured."}, "notes": ["BoltzTraP2 interpolated the bands from 8672 irreducible k-points. The sums over the Fermi surface are at 300 K, without spin–orbit coupling. The plasma frequency is Drude's, unscreened. All electrons are taken to have one mean free path λ, which isn't calculated. Correlations that make electrons heavier are left out."], "values": {"plasma_frequency_eV": 3.71, "rms_fermi_velocity_1e5_m_per_s": 5.87, "resistivity_times_mean_free_path_1e-16_ohm_m2": 22.1, "lowest_plasma_frequency_eV": 3.61, "highest_plasma_frequency_eV": 3.91, "resistivity_times_mean_free_path_along_best_axis_1e-16_ohm_m2": 20.3, "resistivity_times_mean_free_path_along_worst_axis_1e-16_ohm_m2": 23.2}, "structure": {"cell": {"a": 8.524, "c": 20.716}, "sites": [["La", "6c", 0, 0, 0.2512], ["La", "18h", 0.1645, 0.8355, 0.0812], ["As", "9d", 0.5, 0, 0.5], ["Se", "3b", 0, 0, 0.5], ["S", "3a", 0, 0, 0], ["S", "9e", 0.5, 0, 0]], "relaxed_in": "r²SCAN+rVV10", "starting_structure": "a calculated one from the Alexandria database"}, "ground_state": {"method": "r²SCAN+rVV10", "program": "dft", "energy_above_hull_meV_per_atom": 4, "magnetic_order": "none"}, "notes_on_the_results": {"notes": ["The plasma frequency is 3.61 eV in the ab plane and 3.91 along c, with a root mean square of 3.71. On their own k-mesh, these sums have 0.42 states per eV and atom at the Fermi level.", "The resistivity times λ is 23.2 × 10⁻¹⁶ Ω m² in the ab plane and 20.3 along c, with a harmonic mean of 22.1."]}, "run_times": {"this_property": ["r²SCAN+rVV10 single point with band energies, 21 runs (16 atoms, 5×5×5 k-mesh): from 13 s (bands at 32 k-points) to 2.6 min (bands at 1,239 k-points) on 16 vCPUs (AMD EPYC), summing to 28 min.", "BoltzTraP2, band interpolation and Boltzmann transport, 6 runs (16 atoms): from 4 s (6 bands, 32 irreducible k-points) to 60 s (7 bands, 3,009 irreducible k-points) on 4 vCPUs (AMD EPYC), summing to 89 s.", "BoltzTraP2, band interpolation and Boltzmann transport (16 atoms, 7 bands, 8,672 irreducible k-points): 6.7 min on 32 vCPUs (AMD EPYC).", "Together these used 11 vCPU-hours."]}}